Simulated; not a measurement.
{"formula": "C30H20Cu4N2O16", "space_group": "P-1", "property": "orbital make-up of the electronic states", "method": {"name": "r²SCAN+rVV10, with Löwdin's projections of the states", "program": "our DFT code", "known_error": "In our tests on 61 crystals, our DFT code and VASP agreed within 0.05 eV on a centre and 1 point on a share nine times in ten, but another choice of orbitals often changes a share by 10 to 60% of itself, and typically moves a centre by 0.1 eV, or by 0.3 for an early metal's d and 0.7 for a metal's p."}, "notes": ["Our DFT code projects the states on free atoms' orbitals, made orthogonal by Löwdin's method, and our own script averages over energy, so counts and shares are approximate.", "A shell's centre is the mean energy of the middle 80% of its filled states, over all its element's atoms, and its marks are the means around their 10% and 90% points. Its count includes its share of the bonds, so a formally empty shell has one too.", "What a shell has below the lowest energy that is counted, as in the 2s bands of N, O and F, is left out, so its count can be short.", "Energies are from the valence-band top, and states are counted down to −12 eV. A shell may have gaps between its marks, so its centre is a mean and needn't be a level. Weight in a distant band can pull a mark far out, and the centre too.", "The shares of the highest filled and the lowest empty state are means over any states that are degenerate with them. Those within 0.3 eV can differ, since a flatter band nearby can outweigh that state.", "The rest of the states lies in shells that aren't named, such as most elements' outer s, or in no orbital, as between the atoms. Most metals' empty p shells aren't projected on, so their neighbours' counts and shares take in part of that weight.", "The remaining notes are on the crystal's structure and ground state.", "r²SCAN binds monovalent Cu in oxides too weakly against divalent Cu and the metal, by about 0.1 eV for each Cu atom in our test against measurement. So it makes Cu₂O unstable against CuO and Cu, though the real one is stable.", "Without a U, the gap in r²SCAN+rVV10 of a compound with moments on an open d shell can be several times too narrow.", "r²SCAN+rVV10 can choose the wrong magnetic order, or give one to a crystal that really has none."], "values": {"filled_shells": {"N 2p": {"electrons_per_atom": 3.4, "centre_eV": -5.07, "lower_mark_eV": -9.4, "upper_mark_eV": -1.8}, "H 1s": {"electrons_per_atom": 0.6, "centre_eV": -6.23, "lower_mark_eV": -9.6, "upper_mark_eV": -3.6}, "Cu 3d": {"electrons_per_atom": 9.2, "centre_eV": -2.17, "lower_mark_eV": -4.7, "upper_mark_eV": -0.7}, "C 2p": {"electrons_per_atom": 2.5, "centre_eV": -5.52, "lower_mark_eV": -9.7, "upper_mark_eV": -1.7}, "O 2p": {"electrons_per_atom": 4.7, "centre_eV": -4.25, "lower_mark_eV": -8.2, "upper_mark_eV": -1.1}}, "shares_within_0.3_eV_of_the_valence_band_top_percent": {"Cu 3d": 45, "O 2p": 38, "C 2p": 11, "N 2p": 1, "the rest": 5}, "shares_within_0.3_eV_of_the_conduction_band_bottom_percent": {"Cu 3d": 63, "O 2p": 23, "C 2p": 4, "N 2p": 3, "the rest": 6}, "shares_of_the_highest_filled_state_percent": {"Cu 3d": 44, "O 2p": 38, "C 2p": 12, "N 2p": 1, "the rest": 5}, "shares_of_the_lowest_empty_state_percent": {"Cu 3d": 64, "O 2p": 20, "N 2p": 5, "C 2p": 3, "H 1s": 1, "the rest": 7}}, "structure": {"cell": {"a": 8.124, "b": 9.942, "c": 10.772, "alpha": 63.18, "beta": 72.64, "gamma": 76.49}, "sites": [["N", "2i", 0.1788, 0.3154, 0.2667], ["H", "2i", 0.0088, 0.1561, 0.398], ["H", "2i", 0.0632, 0.1178, 0.8893], ["H", "2i", 0.1213, 0.1402, 0.7108], ["H", "2i", 0.127, 0.7219, 0.4357], ["H", "2i", 0.2175, 0.624, 0.3004], ["H", "2i", 0.2417, 0.6418, 0.967], ["H", "2i", 0.2691, 0.0389, 0.5735], ["H", "2i", 0.3343, 0.4862, 0.1469], ["H", "2i", 0.381, 0.9006, 0.9397], ["H", "2i", 0.4583, 0.6013, 0.5677], ["Cu", "2i", 0.32, 0.1941, 0.156], ["Cu", "2i", 0.4967, 0.8651, 0.1421], ["C", "2i", 0.0248, 0.67, 0.5265], ["C", "2i", 0.0354, 0.4623, 0.4506], ["C", "2i", 0.0504, 0.2602, 0.3809], ["C", "2i", 0.0741, 0.0609, 0.8205], ["C", "2i", 0.1046, 0.9789, 0.162], ["C", "2i", 0.1662, 0.5202, 0.3293], ["C", "2i", 0.2327, 0.4445, 0.2413], ["C", "2i", 0.2528, 0.8494, 0.7805], ["C", "2i", 0.2807, 0.6927, 0.852], ["C", "2i", 0.2923, 0.9174, 0.6325], ["C", "2i", 0.3538, 0.6027, 0.7764], ["C", "2i", 0.3673, 0.8269, 0.5569], ["C", "2i", 0.3832, 0.4342, 0.8589], ["C", "2i", 0.4002, 0.67, 0.6276], ["C", "2i", 0.4037, 0.9025, 0.3975], ["O", "2i", 0.1244, 0.1161, 0.1127], ["O", "2i", 0.1947, 0.9283, 0.8647], ["O", "2i", 0.2171, 0.866, 0.1983], ["O", "2i", 0.316, 0.0292, 0.3457], ["O", "2i", 0.3481, 0.3886, 0.9929], ["O", "2i", 0.4427, 0.3537, 0.7891], ["O", "2i", 0.5147, 0.8338, 0.329], ["O", "2i", 0.4953, 0.9118, 0.944]], "relaxed_in": "r²SCAN+rVV10", "starting_structure": "a measured one from the Crystallography Open Database"}, "ground_state": {"method": "r²SCAN+rVV10", "program": "our DFT code", "energy_above_hull_meV_per_atom": 224, "magnetic_order": "antiferromagnetic"}, "run_times": {"this_property": ["Our DFT code, r²SCAN+rVV10 single point with density of states (144 atoms, 3×3×3 k-mesh, 180-point k-mesh for the density of states, spin-polarised): 48 min on 16 vCPUs (AMD EPYC)."]}}